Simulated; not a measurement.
{"formula": "HfRhPt6", "space_group": "P4/mmm", "property": "relaxed structure and formation energy", "method": {"name": "r²SCAN", "program": "our DFT code", "known_error": "On alloys and other crystals with few anions or none in our tests, it missed measured formation enthalpies by 0.05 eV per atom and volumes by 1.5% on average. Its competing phases and elements may have used any of our builds. Put on one zero, their energies agreed within 0.13 meV per atom in nine of ten, but about one magnetic run in fifty ended in another state."}, "notes": ["A learned potential took the relaxation's first steps, and DFT finished it. No distortion of lower symmetry was looked for, except any that an order of spins or orbitals brings, so the crystal may be unstable against one.", "The values with spin–orbit coupling rest on a further run, with no atom moved and the spins started along c. All the others leave it out. In our tests on six compounds, our DFT code and VASP differed by 0.01 eV per atom on average in the coupling's effect on the formation energy.", "The hull is built from a list of measured and predicted phases of these elements, in the same method. Most of those were relaxed by a learned potential and then loosely by DFT, which in a few left the potential's cell as it was.", "In our tests the cohesive energies of 22 transition metals missed by 0.4 eV per atom on average, and a compound carries its elements' errors in proportion.", "The states at the Fermi level are averaged over about 0.1 eV.", "A label such as Pt1 counts that element's sites, in the structure's order.", "The formation energy is relative to hcp Hf, fcc Rh and fcc Pt.", "Our list of phases has no other structure of this formula, so none was compared.", "The magnetic orders were compared without spin–orbit coupling, which is strong on Rh, and can change which is lowest.", "r²SCAN can give a metal moments that are too large, or that the real one lacks, and can choose the wrong order."], "values": {"formation_energy_eV_per_atom": -0.55, "energy_above_hull_meV_per_atom": 59, "cohesive_energy_eV_per_atom": 6.29, "band_gap_eV": 0.0, "states_at_fermi_level_per_eV_per_atom": 0.86, "unenhanced_sommerfeld_coefficient_mJ_per_K2_per_mol_of_atoms": 2.04, "density_g_per_cm3": 19.34, "volume_Å3_per_atom": 15.58, "magnetic_order": "ferromagnetic", "kind_of_order_is_decided_in_this_method": true, "net_moment_μB_per_formula_unit": 1.92, "formation_energy_with_spin_orbit_eV_per_atom": -0.535, "band_gap_with_spin_orbit_eV": 0.0, "states_at_fermi_level_with_spin_orbit_per_eV_per_atom": 0.89, "dimensions_of_bonding": 3, "is_polar": false, "nearest_neighbours_Å": {"Pt–Pt": 2.78, "Hf–Pt": 2.8, "Rh–Pt": 2.8}, "neighbours": {"Hf": "12 Pt (4 at 2.80 and 8 at 2.82 Å) [cuboctahedron]", "Rh": "12 Pt at 2.80 Å [cuboctahedron]", "Pt1": "2 Hf at 2.80 Å, 2 Rh at 2.80 Å and 8 Pt at 2.81 Å [cuboctahedron]", "Pt2": "8 Pt (2 at 2.78, 4 at 2.81 and 2 at 2.82 Å), 2 Rh at 2.80 Å and 2 Hf at 2.82 Å [cuboctahedron]"}, "shortest_distances_of_other_pairs_Å": {"Hf–Rh": 3.96, "Hf–Hf": 3.98, "Rh–Rh": 3.98}, "lowest_mixture_of_other_formulas": [{"formula": "HfPt8", "space_group": "I4/mmm", "share_of_atoms": 0.63, "formation_energy_eV_per_atom": -0.561, "structure_is_by_analogy": true}, {"formula": "HfPt3", "space_group": "P6_3/mmc", "share_of_atoms": 0.22, "formation_energy_eV_per_atom": -1.15, "structure_is_from": "the Materials Project"}, {"formula": "Rh5Pt", "space_group": "Cmmm", "share_of_atoms": 0.15, "formation_energy_eV_per_atom": -0.017, "structure_is_from": "Alexandria"}], "energy_above_that_mixture_meV_per_atom": 59}, "structure": {"cell": {"a": 5.597, "c": 3.979}, "sites": [["Hf", "1a", 0, 0, 0], ["Rh", "1c", 0.5, 0.5, 0], ["Pt", "2f", 0, 0.5, 0], ["Pt", "4k", 0.2519, 0.2519, 0.5]], "relaxed_in": "r²SCAN", "before_relaxation": {"source": "a calculated one from the Alexandria database", "space_group": "P4/mmm", "cell": {"a": 5.654, "c": 3.984}, "sites": [["Hf", "1a", 0, 0, 0], ["Rh", "1c", 0.5, 0.5, 0], ["Pt", "2f", 0, 0.5, 0], ["Pt", "4k", 0.2513, 0.2513, 0.5]]}}, "run_times": {"relaxation_and_ground_state": ["The learned potential PET-MAD, first guess at the structure, which DFT may not use (8 atoms): 10 s on 4 vCPUs (AMD EPYC).", "Our DFT code, r²SCAN single point, 10 runs: from 11 s (8 atoms, 72 k-points, spin-polarised) to 46 s (8 atoms, 700 k-points, spin-polarised) on 4 vCPUs, summing to 4.7 min.", "Our DFT code, r²SCAN single point, 4 runs (spin-polarised): from 15 s (16 atoms, 192 k-points, light settings) to 66 s (32 atoms, 96 k-points, light settings) on 16 vCPUs (AMD EPYC), summing to 2.1 min.", "Our DFT code, r²SCAN relaxation, 3 runs (spin-polarised): from 14 s (8 atoms, 300 k-points, 5 steps) to 40 s (16 atoms, 350 k-points, 4 steps) on 16 vCPUs (AMD EPYC), summing to 73 s.", "Our DFT code, r²SCAN single point with band energies (8 atoms, 700 k-points, bands at 183 k-points, spin-polarised): 22 s on 16 vCPUs (AMD EPYC).", "Our DFT code, r²SCAN single point with density of states (8 atoms, 250 k-points, 2,000-point k-mesh for the density of states, spin-polarised): 27 s on 16 vCPUs (Intel Xeon).", "Our DFT code, r²SCAN+SOC single point with density of states (8 atoms, 250 k-points, 2,000-point k-mesh for the density of states): 45 s on 16 vCPUs (AMD EPYC).", "Together these used 98 vCPU-minutes."]}}